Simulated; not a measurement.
{"formula": "Sc2MgRh", "space_group": "Immm", "property": "relaxed structure and formation energy", "method": {"name": "r²SCAN", "program": "dft", "known_error": "On alloys and other crystals with few anions or none in our tests, it missed measured formation enthalpies by 0.05 eV per atom and volumes by 1.5% on average. Its competing phases and elements may have used any of our builds. Put on one zero, their energies agreed within 0.13 meV per atom in nine of ten, but about one magnetic run in fifty ended in another state."}, "notes": ["A learned potential took the relaxation's first steps, and DFT finished it. No distortion of lower symmetry was looked for, except any that an order of spins or orbitals brings, so the crystal may be unstable against one.", "The hull is built from a list of measured and predicted phases of these elements, in the same method. Most of those were relaxed by a learned potential and then loosely by DFT, which in a few left the potential's cell as it was.", "In our tests the cohesive energies of 22 transition metals missed by 0.4 eV per atom on average, and a compound carries its elements' errors in proportion.", "The states at the Fermi level are averaged over about 0.1 eV.", "The formation energy is relative to hcp Sc (ferromagnetic in r²SCAN, unlike the real metal; the moments lower that metal by about 40 meV per Sc atom), hcp Mg and fcc Rh."], "structure": {"cell": {"a": 3.672, "b": 5.015, "c": 8.635}, "sites": [["Sc", "4i", 0, 0, 0.2928], ["Mg", "2b", 0, 0.5, 0.5], ["Rh", "2d", 0.5, 0, 0.5]], "relaxed_in": "r²SCAN", "before_relaxation": {"source": "a calculated one from the Alexandria database", "space_group": "Immm", "cell": {"a": 3.693, "b": 4.977, "c": 8.689}, "sites": [["Sc", "4i", 0, 0, 0.2906], ["Mg", "2b", 0, 0.5, 0.5], ["Rh", "2d", 0.5, 0, 0.5]]}}, "values": {"formation_energy_eV_per_atom": -0.47, "energy_above_hull_meV_per_atom": 88, "cohesive_energy_eV_per_atom": 4.27, "band_gap_eV": 0.0, "states_at_fermi_level_per_eV_per_atom": 0.5, "unenhanced_sommerfeld_coefficient_mJ_per_K2_per_mol_of_atoms": 1.17, "density_g_per_cm3": 4.53, "volume_Å3_per_atom": 19.88, "magnetic_order": "none", "dimensions_of_bonding": 3, "is_polar": false, "nearest_neighbours_Å": {"Sc–Rh": 2.56, "Sc–Mg": 3.08}, "neighbours": {"Sc": "2 Rh at 2.56 Å (91° apart), 4 Mg (2 at 3.08 and 2 at 3.12 Å) and 4 Sc at 3.19 Å", "Mg": "8 Sc (4 at 3.08 and 4 at 3.12 Å), 4 Rh at 3.11 Å and 2 Mg at 3.67 Å", "Rh": "4 Sc at 2.56 Å and 4 Mg at 3.11 Å"}, "shortest_distances_of_other_pairs_Å": {"Rh–Rh": 3.67}, "lowest_mixture_of_other_formulas": [{"formula": "Sc11Rh4", "space_group": "Fm-3m", "share_of_atoms": 0.357, "formation_energy_eV_per_atom": -0.601, "structure_is_by_analogy": true}, {"formula": "ScMg3", "space_group": "P6_3/mmc", "share_of_atoms": 0.333, "formation_energy_eV_per_atom": -0.033, "structure_is_from": "the Materials Project"}, {"formula": "ScRh", "space_group": "Pm-3m", "share_of_atoms": 0.309, "formation_energy_eV_per_atom": -1.075, "structure_is_from": "the Materials Project"}], "energy_above_that_mixture_meV_per_atom": 88}, "notes_on_the_results": {"notes": ["Another structure of this formula, one from Alexandria in space group P4/mmm, lies 78 meV per atom below the crystal. That structure has a formation energy of −0.548 eV per atom and 20.0 Å³ per atom, and is listed with 4 atoms in its primitive cell. On its own mesh of k-points, that structure's gap is zero in r²SCAN.", "No lower state came from starting with parallel or opposed spins."]}, "run_times": {"relaxation_and_ground_state": ["The learned potential PET-MAD, first guess at the structure, which DFT may not use (4 atoms): 8 s on 4 vCPUs (AMD EPYC).", "r²SCAN single point, 10 runs: from 7 s (4 atoms, 120 k-points, spin-polarised) to 38 s (8 atoms, 192 k-points, spin-polarised, light settings) on 4 vCPUs (Intel Xeon), summing to 3.2 min.", "r²SCAN relaxation (4 atoms, 480 k-points, 9 steps): 25 s on 4 vCPUs (Intel Xeon).", "r²SCAN relaxation (4 atoms, 3,000 k-points, 6 steps): 20 s on 16 vCPUs (Intel Xeon).", "r²SCAN single point with band energies (4 atoms, 648 k-points, bands at 408 k-points): 13 s on 4 vCPUs (Intel Xeon).", "Together these used 21 vCPU-minutes."]}}